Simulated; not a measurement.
{"formula": "LaCoN3", "space_group": "C2/m", "property": "refractive index and optical absorption", "method": {"name": "r²SCAN by independent particles, moved to HSE06's gap, without excitons, local fields, phonons or spin–orbit coupling", "program": "dft"}, "notes": ["The onsets share the error of HSE06's gap. In our tests on eight compounds of Cr, Fe, Co or Ni without moments, HSE06's gap was always wider than the measured one, by 0.5 to 2.3 eV, about as much as it lay above plain r²SCAN's.", "Coordinates of k are in the reciprocal axes of the conventional cell.", "The remaining notes are on the crystal's structure and ground state.", "r²SCAN puts the magnetic metals Cr, Fe and Co too low in energy beside many of their compounds, so this crystal's energy above the hull may be too high."], "caution": "Some of these results are doubtful; see the notes after them.", "structure": {"cell": {"a": 10.707, "b": 4.047, "c": 7.445, "beta": 103.04}, "sites": [["La", "4i", 0.1645, 0, 0.2996], ["Co", "4i", 0.4587, 0, 0.3457], ["N", "4i", 0.3506, 0, 0.9617], ["N", "4i", 0.3669, 0, 0.5266], ["N", "4i", 0.3943, 0, 0.1207]], "relaxed_in": "r²SCAN", "starting_structure": "a calculated one from the Materials Project"}, "values": {"refractive_index_at_long_wavelengths": 2.98, "electronic_permittivity": 9.21, "refractive_index_at_589_nm": 3.55, "refractive_index_at_589_nm_by_polarisation": {"at 16° from a": 2.9, "along b": 2.9, "at 29° from c": 4.84}, "birefringence_at_long_wavelengths": 1.264, "birefringence_at_589_nm": 1.938, "abbe_number": null, "onset_of_direct_absorption_at_1_per_μm_eV": 1.84, "onset_above_band_gap_eV": 0.49, "onset_of_direct_absorption_at_10_per_μm_eV": 1.93, "direct_absorption_at_589_nm_per_μm": 20, "efficiency_of_an_ideal_solar_cell_0.5_μm_thick_by_direct_absorption_percent": 17.9}, "ground_state": {"method": "r²SCAN", "program": "dft", "energy_above_hull_meV_per_atom": 36, "magnetic_order": "none"}, "notes_on_the_results": {"notes": ["The shift to HSE06's gap, of 1.11 eV, is probably set by d or f levels. It would then be false for the other transitions, and this spectrum far from the real one.", "Every transition is moved up by 1.11 eV, which makes the least direct gap 1.81 eV, as in HSE06. The band gap in HSE06 is 1.36 eV, and without phonons nothing is absorbed between the two.", "The transition across r²SCAN's least direct gap, at a point near k = (0.95, 0, 0.13), is forbidden or nearly so: its Kane energy 2|p|²/m is under 0.01 eV. The first transition at that point whose mean Kane energy is 1 eV or more lies 1.74 eV higher.", "The polarisations' onsets lie close together: their spread, from where one reaches 1 per μm to where all do, is 0.07 eV.", "Up to 9 eV, the mean ε₂, smoothed by 0.1 eV, has peaks of 13 at 3.7 eV and 7.7 at 5.9 eV.", "Light of 589 nm lies above the direct gap, so the index there is the real part of a complex one, which we haven't tested and which can change fast with the wavelength. The mean index doesn't rise from 656 nm to 486, where it is 4.05 and 3.52, so it has no Abbe number.", "The mean indices, the absorption, its onsets and the efficiency are from n and k averaged over the three principal polarisations, whose permittivities are the eigenvalues of the complex tensor. The electronic permittivity is the mean of those eigenvalues in the static limit, and so needn't be the mean index squared. At 589 nm the three polarisations have indices of 2.90, 2.90 and 4.84, and coefficients 4πk/λ of 10, 44 and 5.1 per μm. Where the polarisations differ much, a real film or powder can be far from their mean, depending on its grains' size and orientation.", "Sunlight (AM1.5G) offers 34.5 mA/cm² above the band gap of 1.36 eV, of which a film 500 nm thick on a mirror, with no reflection at its front, absorbs 18.7 by direct transitions. With only the radiative loss of a perfect absorber with that gap, a film's efficiency would be 17.9%. With so indirect a gap a real film also absorbs with a phonon's help, as silicon does, and could be far more efficient. That is as uncertain as the absorption near the edge.", "The shift exceeds the gap that it corrects, so the strength of the absorption near the edge is uncertain. r²SCAN misplaces the f levels of La, so the transitions from or to them are unreliable.", "If this gap lies between the filled and the empty d levels of Co, HSE06 may overstate it, since in pyrite it sets such levels over 1 eV farther apart than GW does (Zhang and Jiang, 2021, Front. Chem. 9, 747972). The onsets would then be too high, and the index too low.", "The remaining notes are on the crystal's structure and ground state.", "At its size, the gap in r²SCAN is typically 20 to 40% too narrow, by our tests, and can be under half the real one."], "on_the_method": {"known_error": "In our test on pyrite, in which so large a shift was set by d levels, this method put the edge of absorption over 1 eV too high."}}, "run_times": {"this_property": ["HSE06 single point with band energies (10 atoms, 108 k-points, bands at 10 k-points): 15 s on 16 vCPUs (AMD EPYC 9R45).", "r²SCAN single point with independent-particle optics (10 atoms, 225 k-points, 110 bands, k·p interpolation between the k-points): 78 s on 4 vCPUs (AMD EPYC).", "r²SCAN single point with independent-particle optics (10 atoms, 225 k-points, 1 k-point for the optics, 48 empty bands): 27 s on 4 vCPUs (AMD EPYC).", "Together these used 11 vCPU-minutes."]}}